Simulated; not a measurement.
{"formula": "BaV2O6", "space_group": "C222", "property": "Pockels effect", "method": {"name": "r²SCAN perturbation theory for χ⁽²⁾, the Raman tensors, the Born charges and the vibrations at Γ, in a clamped cell at 0 K and at low optical frequency", "program": "The DFT code, with our own scripts for combining those by Veithen, Gonze and Ghosez's formula", "known_error": "The error of these figures isn't known, since our tests against measurement counted no such run."}, "notes": ["A direction in square brackets is a lattice vector's.", "The remaining notes are on the crystal's structure and ground state.", "In our tests on thirteen oxides of pentavalent V, the gap in r²SCAN was from 13% narrower than the measured one to 30% wider, and more often wider."], "caution": "Some of these results are doubtful; see the notes after them.", "structure": {"cell": {"a": 8.479, "b": 12.665, "c": 7.929}, "sites": [["Ba", "2a", 0, 0, 0], ["Ba", "4h", 0, 0.1638, 0.5], ["V", "4k", 0.25, 0.25, 0.9345], ["V", "8l", 0.176, 0.4265, 0.2599], ["O", "4j", 0, 0.5, 0.2469], ["O", "8l", 0.094, 0.2257, 0.8178], ["O", "8l", 0.1671, 0.0009, 0.7005], ["O", "8l", 0.1686, 0.3401, 0.4122], ["O", "8l", 0.2242, 0.3668, 0.0613]], "relaxed_in": "r²SCAN", "starting_structure": "a calculated one from the Materials Project"}, "values": {"largest_r_pm_per_V": null, "largest_n3r_pm_per_V": null, "largest_n3r_over_the_permittivity_along_the_field_pm_per_V": null}, "ground_state": {"method": "r²SCAN", "program": "dft", "energy_above_hull_meV_per_atom": 0, "magnetic_order": "none"}, "notes_on_the_results": {"notes": ["This run failed a check, so its figures are only in these notes, as calculated, and aren't given as values. A polar vibration, at 3 cm⁻¹, is too near zero to tell whether the crystal would distort, since for such a vibration a real frequency under 20 cm⁻¹ can't be told from an imaginary one. That vibration's kinetic energy is 72% Ba and 21% O. The polar vibrations' springs are so weak, above all that of the one at 3 cm⁻¹, that an error of 0.06 eV/Å² in the force constants could change the result by more than a quarter.", "The electrons' response keeps r²SCAN's own gap, which is about 3.1 eV on its k-mesh, though a mesh can miss the band edges. The cell is clamped, as above its acoustic resonances, so the part that a piezoelectric strain adds is left out.", "r in pm/V, with its electrons' and its ions' parts in brackets, and x, y and z along a, b and c: r₅₂ = +71.1 (−0.14, +71.2), r₄₁ = −0.72 (−0.15, −0.57), r₆₃ = −0.15 (−0.13, −0.01), and symmetry gives the rest.", "The largest coefficient for any polarisation of the light and direction of the field is 71.1 pm/V, for light polarised at θ = 45° from z and φ = 0° from x, and a field along b. The clamped permittivity along that field is 1034.", "Of that coefficient, taken as positive, the electrons give −0.14 pm/V and the ions +71.2. The ions' largest part comes from the vibration at 3 cm⁻¹ (+71.4 pm/V, with its kinetic energy 72% on Ba and 21% on O). An error of 0.06 eV/Å² in the force constants could change the largest r by up to about 2626 pm/V.", "The electrons' refractive index n at low frequency is 1.937 for light polarised along a, 1.901 along b and 1.856 along c. A field E changes the refractive index n by −n³rE/2.", "The product n³r reaches 485 pm/V, for about the same light and field as r.", "The ratio of n³r to the clamped permittivity along the field reaches 2.68 pm/V, for light polarised along [101] and a field at θ = 5° from z and φ = 90° from x. There n is 1.898, the clamped permittivity is 15.8, and r is 6.22 pm/V, of which the electrons give −0.01 pm/V and the ions +6.24. The ions' largest part comes from the vibration at 3 cm⁻¹ (+6.25 pm/V, with its kinetic energy 72% on Ba and 21% on O). An error of 0.06 eV/Å² in the force constants could change the r in the largest n³r over the permittivity by up to about 230 pm/V.", "The remaining notes are on the crystal's structure and ground state.", "Only estimates put some other structures of this formula higher, so one may still be lower. They rest partly on a stored DFT result in the DFT code's r²SCAN+rVV10, shifted by a fit to the scale of the DFT code's r²SCAN, and partly on a structure that a learned potential relaxed, and DFT didn't."]}, "run_times": {"this_property": ["r²SCAN DFPT Raman tensors and χ⁽²⁾ with their ground state (27 atoms, 2×2×2 k-mesh, 4×4×4 k-mesh for the field's response in a reduced basis): 72 min on 16 vCPUs (AMD EPYC).", "r²SCAN DFPT Γ-point phonons, permittivity and Born charges with their ground state (27 atoms, 3×3×3 k-mesh): 11 min on 16 vCPUs (AMD EPYC).", "Together these used 22 vCPU-hours."]}}